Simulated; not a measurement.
{"material": "Mg(0001) on VSi-ended V₃Si(001) (A15 structure)", "family": "metal films on silicides and a germanide", "design": {"metal": "Mg(0001)", "substrate": "V3Si(001):VSi"}, "interface": "Mg(0001) on VSi-ended V₃Si(001) (A15 structure)", "metal_structure": "hcp", "model": "A clean film on a clean face, at 0 K. It is strained to a common cell with at least six of its atoms to a layer, and never to a smaller one or a multiple of that, even where the two lattices match, so it usually meets the face at many different sites. The work of adhesion is the work to part them, or twice the metal's surface energy if that is less. The contact angle follows from it by the Young–Dupré equation.", "method": "r²SCAN+rVV10 with PAW at 450 eV, in the DFT code. The learned potential PET-MAD searched for the face's reconstruction and the film's placing, and DFT relaxed the lowest that it found, with the ceramic's lower half held and the film's outer layers rigid. There is no dipole correction. Each material's crystal and surface energy, and an insulator's band edges, were calculated once beforehand, and aren't among this design's timed runs.", "check_against_measurements": {"summary": "No measurement of wetting was found for these crystals, so the values are unchecked. On insulating oxides and halides, the same method's changes were 0.73 J/m² off, against 0.84 for predicting none.", "properties": {}}, "warnings": ["This face's ending names its highest atoms, or an ionic crystal's highest cation, which needn't make up its whole outer plane."], "work_of_adhesion_J_per_m2": 1.33, "work_to_part_J_per_m2": 2.38, "work_to_part_before_sides_relax_J_per_m2": 2.63, "work_to_part_by_PET_MAD_J_per_m2": 2.04, "given_back_as_sides_relax_J_per_m2": {"film": 0.16, "ceramic": 0.09}, "contact_angle_degrees": 0, "metal_surface_energy_J_per_m2": 0.66, "ceramic_surface_energy_mean_of_both_faces_J_per_m2": 2.97, "first_layer_above_highest_ceramic_atom_angstrom": 2.27, "first_layer_to_nearest_ceramic_atom": {"Mg–V": {"least_angstrom": 2.72, "mean_angstrom": 2.86, "film_atoms": 12, "film_atoms_near_the_least": 11, "near_means_within_angstrom": 0.35}, "Mg–Si": {"least_angstrom": 2.65, "mean_angstrom": 3.09, "film_atoms": 12, "film_atoms_near_the_least": 6, "near_means_within_angstrom": 0.35}}, "in_the_top_angstrom_of_a_cell_of_the_bare_face": "1 Si and 3 V", "area_angstrom2": 109.0, "film_principal_strains": [0.0368, -0.0023], "angle_as_laid_between_film_shortest_in_plane_bond_and_face_shortest_repeat_degrees": 14.0, "k_mesh": [4, 2, 1], "crystals": ["V₃Si is indexed in Pm-3n, with a = 4.668 Å, as DFT relaxed it. It started from the Crystallography Open Database's entry 2300555, which PET-MAD relaxed first."], "structure_relaxed_by_PET_MAD": {"cell_angstrom": [[4.668, 4.668, 0.0], [-9.337, 14.005, 0.0], [0.0, 0.0, 29.194]], "elements": ["V", "V", "V", "V", "V", "V", "V", "V", "V", "V", "Si", "Si", "Si", "Si", "Si", "V", "V", "V", "V", "V", "V", "V", "V", "V", "V", "V", "V", "V", "V", "V", "Si", "Si", "Si", "Si", "Si", "V", "V", "V", "V", "V", "V", "V", "V", "V", "V", "V", "V", "V", "V", "V", "Si", "Si", "Si", "Si", "Si", "V", "V", "V", "V", "V", "V", "V", "V", "V", "V", "V", "V", "V", "V", "V", "Si", "Si", "Si", "Si", "Si", "V", "V", "V", "V", "V", "Mg", "Mg", "Mg", "Mg", "Mg", "Mg", "Mg", "Mg", "Mg", "Mg", "Mg", "Mg", "Mg", "Mg", "Mg", "Mg", "Mg", "Mg", "Mg", "Mg", "Mg", "Mg", "Mg", "Mg", "Mg", "Mg", "Mg", "Mg", "Mg", "Mg", "Mg", "Mg", "Mg", "Mg", "Mg", "Mg", "Mg", "Mg", "Mg", "Mg", "Mg", "Mg", "Mg", "Mg", "Mg", "Mg", "Mg", "Mg"], "positions_angstrom": [[-2.361, 5.839, 13.635], [-2.344, 10.598, 13.486], [-2.4, 15.123, 13.502], [-6.99, 15.318, 13.613], [2.404, 5.772, 13.459], [-2.375, 8.22, 13.563], [-2.359, 12.76, 13.514], [-6.973, 12.862, 13.496], [2.397, 3.441, 13.489], [-2.379, 3.465, 13.571], [-4.699, 9.385, 13.478], [-4.693, 14.0, 13.619], [4.728, 4.626, 13.444], [0.017, 4.657, 13.563], [-0.028, 9.372, 13.467], [0.026, 11.708, 12.527], [-4.712, 11.699, 12.53], [-4.628, 16.304, 12.521], [-0.019, 2.327, 12.573], [-0.0, 6.999, 12.615], [-3.491, 9.336, 11.242], [-3.511, 14.002, 11.274], [-8.143, 14.008, 11.21], [1.164, 4.663, 11.249], [1.184, 9.342, 11.252], [-1.175, 9.337, 11.23], [-5.852, 9.335, 11.216], [-5.83, 14.005, 11.277], [3.49, 4.666, 11.225], [-1.166, 4.669, 11.283], [-2.322, 7.003, 11.304], [-2.336, 11.674, 11.22], [-7.004, 11.668, 11.258], [2.336, 2.324, 11.24], [2.325, 7.007, 11.265], [-4.649, 7.005, 10.13], [-4.679, 11.672, 10.121], [-4.659, 16.34, 10.118], [-0.004, 2.337, 10.139], [-0.006, 7.002, 10.152], [-2.334, 5.836, 8.934], [-2.334, 10.504, 8.934], [-7.003, 10.504, 8.934], [-7.003, 15.172, 8.934], [2.334, 5.836, 8.934], [-2.334, 8.17, 8.934], [-2.334, 12.838, 8.934], [-7.003, 12.838, 8.934], [2.334, 3.501, 8.934], [-2.334, 3.501, 8.934], [-4.668, 9.337, 8.934], [-4.668, 14.005, 8.934], [0.0, 0.0, 8.934], [-0.0, 4.668, 8.934], [-0.0, 9.337, 8.934], [-0.0, 11.671, 7.685], [-4.668, 11.671, 7.685], [-4.668, 16.339, 7.685], [-0.0, 2.334, 7.685], [-0.0, 7.002, 7.685], [-3.548, 9.337, 6.643], [-3.548, 14.006, 6.643], [-8.217, 14.006, 6.643], [1.12, 4.669, 6.643], [1.12, 9.337, 6.643], [-1.12, 9.336, 6.643], [-5.788, 9.336, 6.643], [-5.788, 14.005, 6.643], [3.548, 4.668, 6.643], [-1.12, 4.668, 6.643], [-2.334, 7.002, 6.595], [-2.334, 11.671, 6.595], [-7.002, 11.671, 6.595], [2.334, 2.334, 6.595], [2.334, 7.002, 6.595], [-4.668, 7.002, 5.5], [-4.668, 11.671, 5.5], [-4.668, 16.339, 5.5], [0.0, 2.334, 5.5], [0.0, 7.002, 5.5], [1.682, 18.285, 16.1], [-0.472, 16.092, 15.386], [2.175, 14.825, 16.192], [-0.132, 12.178, 15.413], [2.832, 11.8, 16.167], [5.77, 11.0, 15.813], [0.607, 9.322, 16.042], [3.536, 8.722, 16.047], [6.631, 7.895, 16.172], [4.26, 5.78, 15.784], [-1.87, 18.748, 16.125], [-4.41, 16.452, 15.36], [-0.449, 17.438, 18.47], [-2.854, 15.268, 18.553], [0.152, 14.296, 18.39], [2.608, 16.692, 18.592], [0.97, 11.2, 18.533], [4.145, 10.418, 18.567], [3.368, 13.54, 18.643], [1.787, 8.063, 18.584], [4.882, 7.303, 18.559], [7.235, 9.689, 18.559], [-3.738, 18.244, 18.469], [-1.274, 20.564, 18.555], [1.228, 18.013, 21.131], [-1.107, 15.679, 21.131], [2.006, 14.901, 21.131], [-0.328, 12.566, 21.131], [2.784, 11.788, 21.131], [5.896, 11.01, 21.131], [0.45, 9.454, 21.131], [3.562, 8.676, 21.131], [6.674, 7.898, 21.131], [4.34, 5.564, 21.131], [-1.885, 18.791, 21.131], [-4.219, 16.457, 21.131], [-0.588, 17.494, 23.694], [-2.922, 15.16, 23.694], [0.19, 14.382, 23.694], [2.524, 16.716, 23.694], [0.968, 11.27, 23.694], [4.081, 10.492, 23.694], [3.302, 13.604, 23.694], [1.746, 8.158, 23.694], [4.859, 7.379, 23.694], [7.193, 9.714, 23.694], [-3.7, 18.272, 23.694], [-1.366, 20.607, 23.694]]}, "structure_relaxed_by_DFT": {"cell_angstrom": [[4.668, 4.668, 0.0], [-9.337, 14.005, 0.0], [0.0, 0.0, 29.194]], "elements": ["V", "V", "V", "V", "V", "V", "V", "V", "V", "V", "Si", "Si", "Si", "Si", "Si", "V", "V", "V", "V", "V", "V", "V", "V", "V", "V", "V", "V", "V", "V", "V", "Si", "Si", "Si", "Si", "Si", "V", "V", "V", "V", "V", "V", "V", "V", "V", "V", "V", "V", "V", "V", "V", "Si", "Si", "Si", "Si", "Si", "V", "V", "V", "V", "V", "V", "V", "V", "V", "V", "V", "V", "V", "V", "V", "Si", "Si", "Si", "Si", "Si", "V", "V", "V", "V", "V", "Mg", "Mg", "Mg", "Mg", "Mg", "Mg", "Mg", "Mg", "Mg", "Mg", "Mg", "Mg", "Mg", "Mg", "Mg", "Mg", "Mg", "Mg", "Mg", "Mg", "Mg", "Mg", "Mg", "Mg", "Mg", "Mg", "Mg", "Mg", "Mg", "Mg", "Mg", "Mg", "Mg", "Mg", "Mg", "Mg", "Mg", "Mg", "Mg", "Mg", "Mg", "Mg", "Mg", "Mg", "Mg", "Mg", "Mg", "Mg"], "positions_angstrom": [[-2.368, 5.841, 13.622], [-2.352, 10.563, 13.487], [-2.4, 15.137, 13.519], [-6.996, 15.258, 13.565], [2.399, 5.783, 13.487], [-2.373, 8.221, 13.57], [-2.348, 12.802, 13.488], [-6.985, 12.813, 13.521], [2.387, 3.532, 13.489], [-2.385, 3.447, 13.574], [-4.694, 9.379, 13.446], [-4.706, 13.998, 13.582], [4.737, 4.624, 13.415], [-0.008, 4.666, 13.523], [-0.026, 9.369, 13.44], [0.005, 11.704, 12.547], [-4.699, 11.687, 12.553], [-4.663, 16.312, 12.533], [0.006, 2.329, 12.6], [-0.016, 7.002, 12.633], [-3.504, 9.336, 11.231], [-3.526, 14.003, 11.261], [-8.144, 14.013, 11.208], [1.145, 4.67, 11.245], [1.176, 9.341, 11.246], [-1.169, 9.333, 11.227], [-5.85, 9.334, 11.212], [-5.836, 14.001, 11.264], [3.503, 4.675, 11.221], [-1.17, 4.669, 11.261], [-2.332, 7.005, 11.292], [-2.345, 11.672, 11.218], [-7.008, 11.663, 11.249], [2.335, 2.337, 11.245], [2.329, 7.005, 11.255], [-4.661, 7.003, 10.104], [-4.683, 11.669, 10.094], [-4.665, 16.341, 10.092], [0.001, 2.34, 10.109], [-0.01, 7.001, 10.121], [-2.334, 5.836, 8.934], [-2.334, 10.504, 8.934], [-7.003, 10.504, 8.934], [-7.003, 15.172, 8.934], [2.334, 5.836, 8.934], [-2.334, 8.17, 8.934], [-2.334, 12.838, 8.934], [-7.003, 12.838, 8.934], [2.334, 3.501, 8.934], [-2.334, 3.501, 8.934], [-4.668, 9.337, 8.934], [-4.668, 14.005, 8.934], [0.0, 0.0, 8.934], [0.0, 4.668, 8.934], [0.0, 9.337, 8.934], [-0.0, 11.671, 7.685], [-4.668, 11.671, 7.685], [-4.668, 16.339, 7.685], [-0.0, 2.334, 7.685], [-0.0, 7.002, 7.685], [-3.548, 9.337, 6.643], [-3.548, 14.006, 6.643], [-8.217, 14.006, 6.643], [1.12, 4.669, 6.643], [1.12, 9.337, 6.643], [-1.12, 9.336, 6.643], [-5.788, 9.336, 6.643], [-5.788, 14.005, 6.643], [3.548, 4.668, 6.643], [-1.12, 4.668, 6.643], [-2.334, 7.002, 6.595], [-2.334, 11.671, 6.595], [-7.002, 11.671, 6.595], [2.334, 2.334, 6.595], [2.334, 7.002, 6.595], [-4.668, 7.002, 5.5], [-4.668, 11.671, 5.5], [-4.668, 16.339, 5.5], [0.0, 2.334, 5.5], [0.0, 7.002, 5.5], [1.603, 18.218, 16.075], [-0.568, 15.967, 15.498], [2.191, 14.795, 16.181], [-0.141, 12.215, 15.45], [2.86, 11.772, 16.153], [5.808, 10.986, 15.866], [0.624, 9.327, 16.016], [3.559, 8.702, 16.036], [6.641, 7.879, 16.16], [4.308, 5.768, 15.772], [-1.866, 18.733, 16.108], [-4.406, 16.451, 15.39], [-0.424, 17.446, 18.477], [-2.812, 15.25, 18.521], [0.201, 14.298, 18.421], [2.641, 16.69, 18.578], [0.999, 11.208, 18.531], [4.181, 10.414, 18.558], [3.414, 13.539, 18.628], [1.811, 8.078, 18.589], [4.904, 7.305, 18.554], [7.273, 9.691, 18.56], [-3.699, 18.247, 18.488], [-1.229, 20.568, 18.536], [1.262, 18.013, 21.105], [-1.072, 15.678, 21.105], [2.04, 14.9, 21.105], [-0.294, 12.566, 21.105], [2.818, 11.788, 21.105], [5.93, 11.01, 21.105], [0.484, 9.454, 21.105], [3.596, 8.676, 21.105], [6.709, 7.898, 21.105], [4.374, 5.564, 21.105], [-1.85, 18.791, 21.105], [-4.184, 16.457, 21.105], [-0.553, 17.494, 23.668], [-2.888, 15.16, 23.668], [0.225, 14.382, 23.668], [2.559, 16.716, 23.668], [1.003, 11.27, 23.668], [4.115, 10.491, 23.668], [3.337, 13.604, 23.668], [1.781, 8.157, 23.668], [4.893, 7.379, 23.668], [7.227, 9.713, 23.668], [-3.666, 18.272, 23.668], [-1.331, 20.606, 23.668]]}, "work_of_adhesion_is_capped": "The calculated work to part is larger than the metal's own work of cohesion, so the work of adhesion is the latter. The work to part is the interface's, and a margin of under about 0.1 J/m² doesn't settle which would break first.", "run_times": ["search of a film's placings with PET-MAD (128 atoms): 64 s on 16 vCPUs (AMD EPYC).", "r²SCAN+rVV10 relaxation of a slab, 5 runs (48 to 128 atoms): 64 to 462 s each on 16 vCPUs (AMD EPYC)."]}